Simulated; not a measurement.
{"formula": "InMo3Se3", "space_group": "P6_3/m", "property": "Bader charges", "method": {"name": "r²SCAN, with Bader's analysis of the density", "program": "our DFT code", "known_error": "In our tests on over 100 crystals, our DFT code's and VASP's mean charges of an element differed by 0.01 e in the median, and by about 0.3 e at most, in perchlorates, where our DFT code's match a calculation with all the electrons."}, "notes": ["A Bader charge is not an oxidation state: in a salt it's usually smaller, and in an alloy it also counts how the atoms share the space.", "Our own script averages the atoms' charges, and gives any maximum of the density on a bond between two like atoms of a non-metal or metalloid to those atoms.", "Electrons between the atoms, as in an electride, count as an atom's unless the density has a maximum there."], "caution": "The crystal's structure or ground state is in some doubt; see the notes after the results.", "structure": {"cell": {"a": 9.049, "c": 4.494}, "sites": [["In", "2c", "1/3", "2/3", 0.25], ["Mo", "6h", 0.0324, 0.182, 0.25], ["Se", "6h", 0.3642, 0.2972, 0.25]], "relaxed_in": "r²SCAN", "starting_structure": "a calculated one from the Materials Project"}, "values": {"mean_charges_e": {"In": 0.69, "Mo": 0.64, "Se": -0.87}, "mean_basin_volumes_Å3": {"In": 28.3, "Mo": 14.5, "Se": 29.2}}, "ground_state": {"method": "r²SCAN", "program": "our DFT code", "energy_above_hull_meV_per_atom": 0, "magnetic_order": "none"}, "notes_on_the_results": {"notes": ["The remaining notes are on the crystal's structure and ground state.", "The ground state's bands, in r²SCAN, touch or overlap only slightly, and that functional can close a real gap."]}, "run_times": {"this_property": ["Our DFT code, r²SCAN single point with Bader charges (14 atoms, 144 k-points): 23 s on 4 vCPUs (AMD EPYC)."]}}